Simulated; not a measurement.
{"formula": "BaCuTeF", "space_group": "P4/nmm", "property": "vacancy", "of": {"defect": "Te vacancy", "charge": 0}, "method": {"name": "r²SCAN supercell, relaxed in a fixed cell", "program": "dft", "known_error": "In 25 pure metals the vacancy's energy was 0.3 eV from the measured one on average and up to 1.1 eV off, and five vacancies other than O's in compounds with a gap were 0.2 to 1.1 eV too low; no alloy or metallic compound was checked, and of magnetic compounds only two oxides, whose O vacancies were 0.3 and 0.9 eV too high."}, "notes": ["It is in a supercell of 64 atoms that repeats every 12.5 Å.", "In the compound the chemical potential of Te is at most its element's, and wherever it is lower, the vacancy costs less by as much.", "Only the neutral defect was calculated, though in a crystal with a gap a charged one may cost less.", "The values leave out spin–orbit coupling.", "The remaining notes are on the crystal's structure and ground state.", "r²SCAN puts Cu's and Ag's filled d levels too high, so such a compound's gap is typically 0.6 to 1.1 eV too narrow, and can close.", "With spin–orbit coupling a gap in r²SCAN is usually too narrow, so it needn't be nearer the real one than the gap without."], "structure": {"origin_choice": 2, "cell": {"a": 4.422, "c": 9.415}, "sites": [["Ba", "2c", 0.25, 0.25, 0.3433], ["Cu", "2a", 0.75, 0.25, 0], ["Te", "2c", 0.25, 0.25, 0.8401], ["F", "2b", 0.75, 0.25, 0.5]], "relaxed_in": "r²SCAN", "starting_structure": "a calculated one from the Materials Project"}, "values": {"formation_energy_with_its_atom_put_in_its_element_eV": 2.67, "the_same_with_no_atom_moved_eV": 3.78, "element_as": "trigonal Te (space group P3_121)", "change_of_net_moment_muB": 0.0}, "ground_state": {"method": "r²SCAN", "program": "dft", "energy_above_hull_meV_per_atom": 0, "magnetic_order": "none"}, "notes_on_the_results": {"notes": ["Relaxing moves the nearest atoms: 4 Cu by 0.51 Å inwards. The distances that shorten by 0.4 Å or more, to under 3.6 Å, are 4 Cu–Cu from 3.13 to 2.42 Å and 2 Cu–Cu from 4.42 to 3.42 Å.", "The crystal's gap in r²SCAN is 1.23 eV, and the vacancy leaves no level deep in it, and no free electrons or holes. Its filled levels lie in the valence band or near it, so any electrons that it frees lie that low, which doesn't rule out a deep donor.", "A learned potential (PET-OMat) gave DFT its first guess. It finds the crystal itself ready to distort, which may be its own error, so it didn't look for other minima, and one may be lower. From the undistorted crystal, DFT reached the same energy."]}, "run_times": {"this_property": ["The learned potential PET-OMat, relaxations of a supercell with a vacancy (63 atoms, 1 defect position): 41 s on 16 vCPUs (AMD EPYC).", "r²SCAN relaxation in a fixed cell, 3 runs (9 k-points): from 36 s (63 atoms, 7 steps) to 46 s (64 atoms, 6 steps) on 16 vCPUs (AMD EPYC), summing to 2.1 min.", "r²SCAN single point, 5 runs (63 atoms): from 22 s (16 k-points) to 57 s (9 k-points, spin-polarised) on 16 vCPUs (AMD EPYC), summing to 3.6 min.", "r²SCAN single point, 2 runs: 7 s (8 atoms, 72 k-points) and 63 s (63 atoms, 9 k-points) on 4 vCPUs (AMD EPYC).", "r²SCAN single point (8 atoms, 128 k-points): 6 s on 4 vCPUs (AMD EPYC).", "Together these used 1.8 vCPU-hours.", "Its runs, timed or not, include those on the perfect crystal, but not any shared ones behind its element's energy."]}}